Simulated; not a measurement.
{"formula": "ErHCl", "space_group": "R-3m", "property": "Bader charges", "method": {"name": "r²SCAN+rVV10, with Bader's analysis of the density", "program": "our DFT code", "known_error": "In our tests on ten compounds of lanthanides with 4f in the core, our DFT code's charge on the lanthanide was 0.03 to 0.08 e higher than VASP's, and no other element's differed by more."}, "notes": ["A Bader charge is not an oxidation state: in a salt it's usually smaller, and in an alloy it also counts how the atoms share the space.", "Our own script averages the atoms' charges, and gives any maximum of the density on a bond between two like atoms of a non-metal or metalloid to those atoms.", "Electrons between the atoms, as in an electride, count as an atom's unless the density has a maximum there.", "The remaining notes are on the crystal's structure and ground state.", "Er is calculated as trivalent, with its 4f electrons held in the core, so their moment and levels are left out. Its PAW file is pslibrary's, regenerated with an added f projector that was set by agreement with VASP."], "values": {"mean_charges_e": {"Er": 1.63, "H": -0.87, "Cl": -0.75}, "mean_basin_volumes_Å3": {"Er": 16.0, "H": 8.4, "Cl": 28.2}}, "structure": {"cell": {"a": 3.676, "c": 26.955}, "sites": [["Er", "6c", 0, 0, 0.1172], ["H", "6c", 0, 0, 0.1971], ["Cl", "6c", 0, 0, 0.3885]], "relaxed_in": "r²SCAN+rVV10", "starting_structure": "a measured one from the Crystallography Open Database"}, "ground_state": {"method": "r²SCAN+rVV10", "program": "our DFT code", "energy_above_hull_meV_per_atom": 0, "magnetic_order_without_4f_moments": "none"}, "run_times": {"this_property": ["Our DFT code, r²SCAN+rVV10 single point with Bader charges (6 atoms, 1,024 k-points): 14 s on 4 vCPUs (AMD EPYC)."]}}